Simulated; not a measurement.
{"formula": "Zr2Ru5InSi2", "space_group": "P4/mbm", "property": "relaxed structure and formation energy", "method": {"name": "r²SCAN", "program": "dft", "known_error": "On alloys and other crystals with few anions or none in our tests, it missed measured formation enthalpies by 0.05 eV per atom and volumes by 1.5% on average. Its competing phases and elements may have used any of our builds. Put on one zero, their energies agreed within 0.13 meV per atom in nine of ten, but about one magnetic run in fifty ended in another state."}, "notes": ["A learned potential took the relaxation's first steps, and DFT finished it. No distortion of lower symmetry was looked for, except any that an order of spins or orbitals brings, so the crystal may be unstable against one.", "The hull is built from a list of measured and predicted phases of these elements, in the same method. Most of those were relaxed by a learned potential and then loosely by DFT, which in a few left the potential's cell as it was.", "In our tests the cohesive energies of 22 transition metals missed by 0.4 eV per atom on average, and a compound carries its elements' errors in proportion.", "The states at the Fermi level are averaged over about 0.1 eV.", "A label such as Ru1 counts that element's sites, in the structure's order.", "Our list of phases has no other structure of this formula, so none was compared."], "values": {"formation_energy_eV_per_atom": -0.68, "energy_above_hull_meV_per_atom": 0, "cohesive_energy_eV_per_atom": 6.14, "band_gap_eV": 0.0, "states_at_fermi_level_per_eV_per_atom": 0.38, "unenhanced_sommerfeld_coefficient_mJ_per_K2_per_mol_of_atoms": 0.89, "density_g_per_cm3": 9.12, "volume_Å3_per_atom": 15.63, "magnetic_order": "none", "dimensions_of_bonding": 3, "is_polar": false, "nearest_neighbours_Å": {"Ru–Si": 2.33, "Ru–In": 2.74, "Zr–Si": 2.77}, "neighbours": {"Zr": "3 Si (1 at 2.77 and 2 at 2.97 Å), 10 Ru (2 at 2.91, 4 at 3.02 and 4 at 3.09 Å) and 2 Zr at 3.26 Å", "Ru1": "4 Si at 2.38 Å, 4 Ru at 2.88 Å and 4 Zr at 2.91 Å", "Ru2": "2 Si at 2.33 Å (89° apart), 2 In at 2.74 Å, 4 Ru (1 at 2.88, 1 at 3.00 and 2 at 3.12 Å) and 4 Zr (2 at 3.02 and 2 at 3.09 Å)", "In": "8 Ru at 2.74 Å [cube]", "Si": "6 Ru (4 at 2.33 and 2 at 2.38 Å) and 3 Zr (1 at 2.77 and 2 at 2.97 Å)"}, "shortest_distances_of_other_pairs_Å": {"In–In": 3.26, "Si–Si": 3.26, "Zr–In": 3.62, "In–Si": 3.87}, "lowest_mixture_of_other_formulas": [{"formula": "ZrRu4Si2", "space_group": "Pnma", "share_of_atoms": 0.431, "formation_energy_eV_per_atom": -0.696, "structure_is_by_analogy": true}, {"formula": "Zr3Ru5Si2", "space_group": "P4/mbm", "share_of_atoms": 0.385, "formation_energy_eV_per_atom": -0.8, "structure_is_from": "Alexandria"}, {"formula": "RuIn3", "space_group": "P4_2/mnm", "share_of_atoms": 0.123, "formation_energy_eV_per_atom": -0.243, "structure_is_from": "the Materials Project"}, {"formula": "Zr3Ru4In", "space_group": "R-3m", "share_of_atoms": 0.061, "formation_energy_eV_per_atom": -0.633, "structure_is_from": "Alexandria"}], "energy_above_that_mixture_meV_per_atom": -4}, "structure": {"cell": {"a": 9.79, "c": 3.262}, "sites": [["Zr", "4g", 0.1745, 0.6745, 0], ["Ru", "2c", 0, 0.5, 0.5], ["Ru", "8j", 0.069, 0.2143, 0.5], ["In", "2a", 0, 0, 0], ["Si", "4g", 0.3748, 0.8748, 0]], "relaxed_in": "r²SCAN", "before_relaxation": {"source": "a calculated one from the Alexandria database", "space_group": "P4/mbm", "cell": {"a": 9.826, "c": 3.301}, "sites": [["Zr", "4g", 0.1743, 0.6743, 0], ["Ru", "2c", 0, 0.5, 0.5], ["Ru", "8j", 0.0689, 0.2137, 0.5], ["In", "2a", 0, 0, 0], ["Si", "4g", 0.3753, 0.8753, 0]]}}, "notes_on_the_results": {"notes": ["The formation energy is relative to ω-Zr (lower in r²SCAN than its usual form), hcp Ru, tetragonal In and diamond Si.", "The relaxed crystal is itself among the listed phases, one from Alexandria.", "No lower state came from starting with parallel spins. The first, coarse run had moments, which died in the relaxation."]}, "run_times": {"relaxation_and_ground_state": ["The learned potential PET-MAD, first guess at the structure, which DFT may not use (20 atoms): 12 s on 4 vCPUs (Intel Xeon).", "r²SCAN single point, 4 runs (20 atoms): from 13 s (108 k-points, light settings) to 26 s (108 k-points, spin-polarised, light settings) on 4 vCPUs, summing to 87 s.", "r²SCAN single point (20 atoms, 288 k-points): 9 s on 16 vCPUs (AMD EPYC).", "r²SCAN relaxation, 2 runs (20 atoms, 126 k-points, spin-polarised, 6 steps): 46 to 57 s each on 16 vCPUs (AMD EPYC).", "r²SCAN single point with band energies (20 atoms, 144 k-points, bands at 84 k-points): 14 s on 16 vCPUs (AMD EPYC).", "Together these used 40 vCPU-minutes."]}}